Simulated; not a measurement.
{"formula": "Rb8Ga5H15", "space_group": "Fd-3", "property": "relaxed structure and formation energy", "method": {"name": "r²SCAN", "program": "dft", "known_error": "On compounds other than oxides and halides in our tests, it missed measured formation enthalpies by 0.06 eV per atom and volumes by 1.6% on average. Its competing phases and elements may have used any of our builds. Put on one zero, their energies agreed within 0.13 meV per atom in nine of ten, but about one magnetic run in fifty ended in another state."}, "notes": ["The hull is built from a list of measured and predicted phases of these elements, in the same method. Most of those were relaxed by a learned potential and then loosely by DFT, which in a few left the potential's cell as it was.", "The formation energy leaves out zero-point energy, which matters with so much hydrogen.", "A label such as Rb1 counts that element's sites, in the structure's order.", "The formation energy is relative to bcc Rb, α-Ga and H₂ molecules.", "Our list of phases has no other structure of this formula, so none was compared.", "The gap in r²SCAN is typically 20 to 30% too narrow, by our tests."], "values": {"formation_energy_eV_per_atom": -0.278, "energy_above_hull_meV_per_atom": 9, "cohesive_energy_eV_per_atom": 2.25, "band_gap_eV": 3.24, "gap_is_direct": true, "least_direct_gap_eV": 3.24, "density_g_per_cm3": 3.01, "volume_Å3_per_atom": 20.64, "magnetic_order": "none", "dimensions_of_bonding": 3, "is_polar": false, "nearest_neighbours_Å": {"Ga–H": 1.63, "Ga–Ga": 2.46, "Rb–H": 2.85}, "neighbours": {"Rb1": "6 H at 3.18 Å [RbH₆ octahedron, angles 81 to 99°]", "Rb2": "7 H at 2.85 to 3.09 Å [distorted RbH₇ pentagonal bipyramid]", "Ga1": "4 Ga at 2.46 Å [tetrahedron]", "Ga2": "3 H at 1.63 Å and 1 Ga at 2.46 Å [GaH₃, with angles of 102°]", "H1": "6 Rb at 2.89 Å", "H2": "6 Rb at 3.05 Å", "H3": "1 Ga at 1.63 Å and 3 Rb (1 at 2.85, 1 at 3.09 and 1 at 3.18 Å)"}, "shortest_distances_of_other_pairs_Å": {"Rb–Ga": 3.61}, "lowest_mixture_of_other_formulas": [{"formula": "RbGaH2", "space_group": "Pnma", "share_of_atoms": 0.571, "formation_energy_eV_per_atom": -0.307, "structure_is_from": "the Materials Project"}, {"formula": "RbH", "space_group": "Fm-3m", "share_of_atoms": 0.214, "formation_energy_eV_per_atom": -0.257, "structure_is_from": "the Materials Project"}, {"formula": "RbGaH4", "space_group": "Pnma", "share_of_atoms": 0.214, "formation_energy_eV_per_atom": -0.262, "structure_is_from": "the Materials Project"}], "energy_above_that_mixture_meV_per_atom": 9}, "measured": ["Measured at 298 K: a = 16.763 Å (Fahlquist et al., Journal of the American Chemical Society, 2011; COD 4106784). That crystal had deuterium in place of hydrogen. The relaxed volume is 1.8% smaller. In the measured cell, the relaxed fractional coordinates put every atom but H within 0.02 Å of its measured place, and every H within 0.23 Å.", "Measured: volume 21.03 Å³/atom (298 K, diffraction)."], "structure": {"origin_choice": 2, "cell": {"a": 16.66}, "sites": [["Rb", "16c", 0, 0, 0], ["Rb", "48f", 0.4514, 0.125, 0.125], ["Ga", "8a", 0.125, 0.125, 0.125], ["Ga", "32e", 0.2101, 0.2101, 0.2101], ["H", "8b", 0.625, 0.625, 0.625], ["H", "16d", 0.5, 0.5, 0.5], ["H", "96g", 0.0286, 0.0688, 0.3031]], "relaxed_in": "r²SCAN", "before_relaxation": {"source": "a measured one, of the deuterated compound, from the Crystallography Open Database", "space_group": "Fd-3", "origin_choice": 2, "cell": {"a": 16.763}, "sites": [["Rb", "16c", 0, 0, 0], ["Rb", "48f", 0.4515, 0.125, 0.125], ["Ga", "8a", 0.125, 0.125, 0.125], ["Ga", "32e", 0.2096, 0.2096, 0.2096], ["H", "8b", 0.625, 0.625, 0.625], ["H", "16d", 0.5, 0.5, 0.5], ["H", "96g", 0.0358, 0.0581, 0.3]]}}, "notes_on_the_results": {"notes": ["DFT reaches this structure both by itself and after a learned potential has taken the relaxation's first steps. No distortion of lower symmetry was looked for, except any that an order of spins or orbitals brings, so the crystal may be unstable against one.", "The relaxed crystal is itself among the listed phases, one from the Materials Project, and the Materials Project or the COD lists a sample in its space group.", "No moments survive from a start with parallel spins.", "The band gap is direct, at a point near k = (0.83, 0, 0). Here k is in the reciprocal axes of the conventional cell."]}, "run_times": {"relaxation_and_ground_state": ["The learned potential PET-MAD, first guess at the structure, which DFT may not use (56 atoms): 18 s on 4 vCPUs (AMD EPYC).", "r²SCAN single point, 2 runs (56 atoms, 2×2×2 k-mesh, spin-polarised): 12 to 14 s each on 16 vCPUs (AMD EPYC).", "r²SCAN relaxation, 3 runs (56 atoms): from 10 s (2×2×2 k-mesh, 5 steps) to 24 s (4×4×4 k-mesh, 2 steps) on 16 vCPUs (AMD EPYC), summing to 57 s.", "r²SCAN single point with band energies, 3 runs (56 atoms, 2×2×2 k-mesh): from 11 s (bands at 7 k-points) to 15 s (bands at 11 k-points) on 16 vCPUs (AMD EPYC), summing to 40 s.", "Together these used 34 vCPU-minutes."]}}